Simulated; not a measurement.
{"material": "amorphous Co₈₇Nb₁₃", "nominal_atomic_percent": {"Co": 87.0, "Nb": 13.0}, "how_its_cells_were_made": "The learned potential PET-OMat-S 1.0 cooled 4 melts of about 100 atoms (starting temperature 1800 to 1900 K) at 14 to 44 K/ps, with its pressure corrected to DFT's, to 45% of their starting temperature, and then to 300 K in a few ps. VASP, in r²SCAN at one k-point, with collinear spin from a ferromagnetic start, then relaxed each glass's atoms and volume at 0 K. So fast a quench leaves more disorder than a real glass has, and the composition may really crystallise or unmix.", "cell": "Number 1 of 4. One cell's values scatter about the glass's.", "atoms_in_the_cell": {"Co": 87, "Nb": 13}, "structure": {"method": "A learned potential's quench, relaxed in r²SCAN by VASP.", "cubic_cell_side_angstrom": 10.568, "positions_angstrom": {"Co": [[6.82, 9.74, 8.59], [9.3, 8.16, 2.62], [8.62, 0.85, 5.36], [7.69, 10.51, 2.76], [1.58, 4.9, 9.33], [1.52, 2.45, 10.37], [6.13, 5.99, 3.48], [7.83, 3.42, 10.33], [6.23, 3.35, 8.29], [6.75, 4.55, 1.64], [5.14, 1.3, 2.62], [7.39, 4.16, 4.02], [7.29, 2.33, 2.12], [2.43, 7.76, 3.84], [7.9, 3.15, 6.3], [0.41, 8.93, 8.45], [9.64, 10.17, 1.39], [0.71, 3.15, 2.44], [4.04, 9.16, 5.32], [6.98, 8.17, 2.98], [6.42, 7.19, 9.19], [5.5, 2.8, 0.66], [0.99, 8.66, 2.09], [2.27, 9.95, 7.21], [5.93, 6.99, 1.07], [5.59, 3.59, 5.84], [4.17, 2.37, 7.34], [0.4, 0.94, 8.36], [2.77, 2.01, 3.84], [0.5, 1.44, 4.5], [3.27, 3.59, 5.58], [6.32, 1.41, 6.79], [10.15, 4.37, 0.11], [8.31, 9.01, 4.94], [10.47, 6.33, 1.2], [1.78, 4.63, 1.02], [2.02, 8.08, 6.08], [3.28, 8.71, 1.13], [2.51, 4.52, 3.47], [9.31, 4.95, 5.77], [3.17, 2.78, 1.69], [5.5, 1.29, 9.21], [0.18, 8.07, 4.51], [1.88, 6.96, 8.05], [7.02, 0.72, 0.32], [6.0, 7.75, 5.05], [2.76, 1.06, 8.8], [3.59, 10.1, 3.05], [2.33, 6.63, 1.9], [6.02, 5.01, 10.01], [4.5, 10.5, 7.6], [10.31, 6.36, 9.18], [9.21, 10.23, 9.57], [5.84, 10.0, 4.02], [1.1, 10.27, 10.36], [6.87, 5.55, 5.89], [10.03, 8.28, 0.13], [9.41, 3.17, 4.32], [9.02, 3.99, 2.06], [1.59, 5.93, 5.51], [8.64, 7.95, 8.82], [8.2, 6.21, 2.27], [0.47, 4.92, 7.26], [4.58, 7.81, 3.0], [5.52, 9.59, 1.68], [8.73, 9.82, 7.23], [4.43, 1.05, 5.19], [10.07, 3.35, 8.68], [6.74, 1.83, 4.41], [0.13, 10.11, 6.13], [10.03, 10.1, 3.74], [8.22, 6.07, 10.56], [1.86, 10.04, 4.53], [8.38, 6.73, 4.54], [2.14, 1.39, 6.18], [5.4, 5.51, 7.71], [10.19, 2.29, 6.54], [5.11, 9.12, 10.0], [3.15, 5.1, 7.44], [9.37, 1.56, 2.77], [2.89, 9.13, 9.28], [6.41, 9.81, 6.23], [4.94, 3.52, 3.54], [1.01, 3.64, 5.14], [1.75, 3.02, 7.78], [1.57, 7.51, 10.38], [7.26, 7.61, 6.97]], "Nb": [[4.54, 7.94, 7.49], [3.78, 3.56, 9.58], [3.8, 0.68, 0.43], [0.12, 5.69, 3.53], [9.96, 7.33, 6.69], [7.61, 8.75, 0.47], [9.73, 1.82, 0.32], [1.38, 0.69, 2.08], [8.18, 1.63, 8.44], [4.1, 6.01, 5.05], [3.9, 6.56, 9.88], [8.17, 5.17, 8.18], [4.3, 5.15, 1.71]]}}, "density": {"method": "The volume that VASP's r²SCAN gave after the learned potential's quench.", "known_error": "Against 31 measured amorphous metals it was 3% high on average, and its root-mean-square error in a change was 9%.", "g_per_cm3": 8.91}}